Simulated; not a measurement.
{"formula": "NaLaUS4", "space_group": "Imma", "property": "refractive index and optical absorption", "method": {"name": "r²SCAN+rVV10 by independent particles, moved to HSE06's gap, without excitons, local fields, phonons or spin–orbit coupling", "program": "dft", "known_error": "In our test on PbTe, whose gap spin–orbit coupling nearly closes, this method falsely made it a solar cell of 28% efficiency."}, "notes": ["Spin–orbit coupling, which is left out, splits a partly filled f shell, and may change the gap and this spectrum markedly.", "The onsets share the error of HSE06's gap. We have no test on such magnets, and in our tests on four magnetic dioxides of actinides HSE06 missed the measured gap by 0.3 eV on average.", "Coordinates of k are in the reciprocal axes of the conventional cell.", "The remaining notes are on the crystal's structure and ground state.", "A partly filled 5f shell has several states in r²SCAN, and a calculation can end in one that is up to 0.1 eV per atom above the lowest, with another gap and another ranking of the magnetic orders.", "The ground state's moments on uranium are the spins alone, without the orbital moments that spin–orbit coupling brings. The real moments on uranium, and their order, may be quite different, or they may vanish.", "r²SCAN puts the filled 5f levels of uranium too high and the empty ones too low, so the real gap may be much wider than r²SCAN's.", "r²SCAN+rVV10 can choose the wrong magnetic order, or give one to a crystal that really has none."], "caution": "Some of these results are doubtful; see the notes after them.", "values": {"refractive_index_at_long_wavelengths": 2.21, "electronic_permittivity": 4.89, "refractive_index_at_589_nm": 2.51, "refractive_index_at_589_nm_by_polarisation": {"along a": 2.91, "along b": 2.24, "along c": 2.31}, "birefringence_at_long_wavelengths": 0.306, "birefringence_at_589_nm": 0.668, "abbe_number": null, "onset_of_direct_absorption_at_1_per_μm_eV": 2.36, "onset_above_band_gap_eV": 0.0, "onset_of_direct_absorption_at_10_per_μm_eV": 2.44, "direct_absorption_at_589_nm_per_μm": 0, "efficiency_of_an_ideal_solar_cell_0.5_μm_thick_by_direct_absorption_percent": 15.1}, "structure": {"cell": {"a": 8.196, "b": 8.403, "c": 11.815}, "sites": [["Na", "4e", 0, 0.25, 0.6229], ["La", "4a", 0, 0, 0], ["U", "4c", 0.25, 0.25, 0.25], ["S", "8h", 0, 0.0339, 0.2441], ["S", "8i", 0.2365, 0.25, 0.0224]], "relaxed_in": "r²SCAN+rVV10", "starting_structure": "a calculated one from the Alexandria database"}, "ground_state": {"method": "r²SCAN+rVV10", "program": "dft", "energy_above_hull_meV_per_atom": 127, "magnetic_order": "ferromagnetic", "kind_of_order_is_decided_in_this_method": false}, "notes_on_the_results": {"notes": ["Spin–orbit coupling takes much of r²SCAN+rVV10's gap, so this spectrum, which lacks it, may be far from the real one.", "Every transition is moved up by 2.00 eV, which makes the least direct gap 2.36 eV, as in HSE06. That is also its band gap.", "The transition across r²SCAN+rVV10's least direct gap, at a point near k = (0, 0, 0.33), is weak: its Kane energy 2|p|²/m is 0.05 eV, as a mean over polarisations (0.00 along a, 0.15 along b and 0.00 along c). The first transition at that point whose mean Kane energy is 1 eV or more lies 2.80 eV higher. But absorption is strong just above that gap, so the transition across the least direct gap doesn't describe the edge.", "The polarisations' onsets lie close together: their spread, from where one reaches 1 per μm to where all do, is 0.02 eV.", "Up to 9 eV, the mean ε₂, smoothed by 0.1 eV, has peaks of 5.6 at 2.7 eV and 5.4 at 6.7 eV.", "The mean index rises by 0.4745 from 656 to 486 nm, for an Abbe number of 3.2, which doesn't count, since the crystal absorbs at or near those wavelengths.", "Sunlight (AM1.5G) offers 8.1 mA/cm² above the band gap of 2.36 eV, of which a film 500 nm thick on a mirror, with no reflection at its front, absorbs 8.0. With only the radiative loss of a perfect absorber with that gap, a film's efficiency would be 15.1%. That is as uncertain as the absorption near the edge.", "The shift exceeds the gap that it corrects, so the strength of the absorption near the edge is uncertain. Where that absorption is strong, the index is uncertain too, even at long wavelengths. In a magnet one shift for all transitions is crude, and those within an ion's own shell, which colour many such crystals, are missing. With uranium, spin–orbit coupling could lower the edge by anything from almost nothing to about 1.2 eV, and no value from this spectrum is corrected for that. If p, d or f levels of uranium form a band edge, spin–orbit coupling mixes them, which can brighten a weak or forbidden transition, though not one that parity forbids. r²SCAN+rVV10 misplaces the f levels of La and uranium, so the transitions from or to them are unreliable.", "The remaining notes are on the crystal's structure and ground state.", "The magnetic order is undecided, since the lowest states are too close to rank with confidence.", "The gap depends on the order: in r²SCAN+rVV10 and on the same k-points, another state, with opposed spins and no net moment, has a gap of 0.28 eV."]}, "run_times": {"this_property": ["HSE06 single point with band energies, 2 runs (14 atoms, 16 k-points, bands at 4 k-points, spin-polarised): 2.6 to 3.2 min each on 16 vCPUs (AMD EPYC).", "PBEsol+U single point, 2 runs (14 atoms, 2×2×2 k-mesh, spin-polarised): 7 to 14 s each on 4 vCPUs (AMD EPYC).", "PBEsol+U search for the lowest filling of the orbitals (14 atoms, 2×2×2 k-mesh, spin-polarised, light settings): 29 s on 4 vCPUs (AMD EPYC).", "r²SCAN+rVV10 single point with independent-particle optics, 2 runs (14 atoms, 6×6×6 k-mesh, spin-polarised): 2.0 min (1 k-point for the optics, 67 empty bands) and 12 min (120 empty bands, k·p interpolation between the k-points) on 16 vCPUs.", "Together these used 5.2 vCPU-hours."]}}